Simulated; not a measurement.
{"formula": "BaO2", "space_group": "C2/c", "property": "phonon spectrum", "method": {"name": "harmonic phonons by finite displacements in r²SCAN", "program": "The DFT code for the forces and phonopy 4.13 for the interpolation, with our own scripts for the force constants and sums", "known_error": "In our tests of r²SCAN on insulators without moments, the highest optical frequency at Γ, without any longitudinal shift, was typically 1.3% from the measured one (91 crystals) and the entropy at 298 K 1.2% (62), with nine in ten within about 6 and 4%, but one soft polar mode was 30% too low."}, "notes": ["The force constants are from frozen waves at 14 distinct wavevectors, on a superlattice that is at least 16 Å across.", "The LO–TO splitting is from Born charges and ε∞ found by perturbation theory with r²SCAN.", "The sums over the modes are given whether or not the crystal survives to each temperature, and leave out anharmonicity and thermal expansion.", "An instability between the calculated wavevectors could be missed, as could a weak one to a uniform strain.", "The Debye temperature is that of a Debye spectrum with the same mean frequency, and can lie far from the usual one, which rests on the sound waves.", "The dispersion's lines are in the reciprocal axes of the conventional cell, and run from Γ up to the wave that doubles the primitive cell. A point with * is interpolated, which is least sure for the lowest branches, and can make a real mode imaginary. At ζ = 0 the longitudinal modes have their shift for that direction.", "Wavevectors q are in the reciprocal axes of the conventional cell.", "The remaining notes are on the crystal's structure and ground state.", "The gap in r²SCAN is typically 20 to 30% too narrow, by our tests."], "structure": {"cell": {"a": 6.978, "b": 4.308, "c": 6.764, "beta": 101.95}, "sites": [["Ba", "4e", 0, 0.1712, 0.25], ["O", "8f", 0.1882, 0.371, 0.9433]], "relaxed_in": "r²SCAN", "starting_structure": "a calculated one from the Alexandria database"}, "values": {"has_imaginary_modes": false, "highest_frequency_cm-1": 942, "optical_frequencies_at_gamma_cm-1": [69, 85, 117, 135, 143, 155, 181, 182, 227, 227, 228, 232, 310, 938, 939], "frequencies_at_zone_boundary_cm-1": {"q = (0, 0, 1/2)": [44, 44, 67, 67, 103, 103, 146, 146, 162, 162, 220, 220, 228, 228, 328, 328, 939, 939], "q = (1/2, 1/2, 0)": [66, 74, 80, 108, 117, 130, 132, 149, 177, 182, 207, 208, 220, 244, 288, 313, 940, 942], "q = (1/2, 1/2, 1/2)": [69, 74, 76, 83, 122, 126, 135, 161, 166, 184, 202, 206, 229, 240, 262, 333, 940, 942], "q = (1, 0, 0)": [71, 90, 90, 96, 110, 130, 138, 154, 183, 188, 207, 207, 209, 212, 276, 343, 939, 941], "q = (1, 0, 1/2)": [76, 76, 105, 105, 134, 134, 144, 144, 181, 181, 207, 207, 211, 211, 309, 309, 940, 940]}, "dispersion_cm-1": {"(ζ, 0, 0)": {"ζ = 0": [0, 0, 0, 69, 85, 135, 136, 143, 155, 181, 213, 227, 227, 228, 310, 360, 939, 939], "ζ = 1/4*": [30, 33, 56, 76, 89, 136, 139, 142, 154, 180, 212, 213, 224, 246, 300, 357, 939, 939], "ζ = 1/2": [51, 58, 83, 90, 111, 129, 140, 147, 157, 181, 205, 212, 217, 260, 271, 352, 939, 940], "ζ = 3/4*": [65, 78, 89, 99, 116, 133, 136, 148, 174, 185, 204, 208, 212, 232, 273, 347, 939, 940], "ζ = 1": [71, 90, 90, 96, 110, 130, 138, 154, 183, 188, 207, 207, 209, 212, 276, 343, 939, 941]}, "(0, ζ, 0)": {"ζ = 0": [0, 0, 0, 69, 85, 117, 135, 143, 181, 182, 207, 227, 228, 232, 286, 372, 939, 939], "ζ = 1/4*": [39, 44, 77, 78, 105, 111, 130, 137, 169, 187, 208, 228, 231, 244, 266, 353, 939, 941], "ζ = 1/2": [69, 78, 95, 110, 120, 122, 124, 144, 164, 192, 198, 226, 230, 256, 264, 317, 940, 942], "ζ = 3/4*": [70, 93, 100, 116, 117, 129, 130, 149, 171, 190, 198, 215, 221, 245, 274, 321, 940, 942], "ζ = 1": [71, 90, 90, 96, 110, 130, 138, 154, 183, 188, 207, 207, 209, 212, 276, 343, 939, 941]}, "(0, 0, ζ)": {"ζ = 0": [0, 0, 0, 69, 85, 135, 143, 152, 155, 181, 217, 227, 227, 228, 310, 340, 939, 939], "ζ = 1/8*": [15, 15, 29, 68, 84, 136, 140, 153, 155, 178, 218, 226, 227, 228, 312, 339, 939, 939], "ζ = 1/4*": [29, 29, 56, 67, 80, 133, 138, 153, 155, 172, 218, 224, 228, 229, 317, 336, 939, 939], "ζ = 3/8*": [39, 40, 66, 72, 83, 120, 142, 150, 158, 167, 219, 222, 228, 229, 323, 332, 939, 939], "ζ = 1/2": [44, 44, 67, 67, 103, 103, 146, 146, 162, 162, 220, 220, 228, 228, 328, 328, 939, 939]}}, "density_of_states": {"bin_width_cm-1": 50, "percent_of_modes": [2, 19, 23, 13, 20, 6, 6, 0, 0, 0, 0, 0, 0, 0, 0, 0, 0, 0, 11]}, "mean_frequency_cm-1": 253, "mean_frequency_by_element_cm-1": {"Ba": 104, "O": 328}, "debye_temperature_of_the_mean_frequency_K": 486, "widest_gap_cm-1": 566, "branch_groups": [{"branches": 16, "range_cm-1": [0, 372], "kinetic_energy_percent": {"O": 63, "Ba": 37}}, {"branches": 2, "range_cm-1": [938, 942], "kinetic_energy_percent": {"O": 100}}], "zero_point_energy_meV_per_atom": 47.1, "vibrational_free_energy_meV_per_atom": {"50 K": 47, "100 K": 43, "200 K": 26, "298 K": -1, "600 K": -123, "1000 K": -342}, "vibrational_entropy_J_per_K_mol_atoms": {"50 K": 3.2, "100 K": 10.3, "200 K": 22.1, "298 K": 30.3, "600 K": 46.2, "1000 K": 58.5}, "isochoric_heat_capacity_J_per_K_mol_atoms": {"50 K": 6.6, "100 K": 14.0, "200 K": 19.5, "298 K": 21.4, "600 K": 23.7, "1000 K": 24.4}, "isochoric_specific_heat_at_298_K_J_per_g_K": 0.38, "mean_on_site_force_constant_N_per_m": {"Ba": 105, "O": 175}, "rms_displacement_along_one_axis_at_298_K_Å": {"Ba": 0.089, "O": 0.121}, "rms_displacement_along_one_axis_at_0_K_Å": {"Ba": 0.037, "O": 0.071}, "rms_displacement_by_axis_at_298_K_Å": {"Ba": {"a": 0.09, "b": 0.086, "c": 0.09}, "O": {"a": 0.114, "b": 0.121, "c": 0.125}}}, "measured": ["Measured on BaO2 (I4/mmm): heat capacity 16.1 cal/(mol K), or 22.5 J/(K·mol of atoms) (298.15 K).", "Measured on BaO2 (I4/mmm): heat capacity 66.9 J/(mol K), or 22.3 J/(K·mol of atoms) (298 K).", "Measured on BaO2 (I4/mmm): heat capacity 67.3 J/(mol K) (298.15 K).", "Measured on BaO2 (I4/mmm): highest zone-centre phonon 843 cm⁻¹ (powder, Raman).", "Measured on BaO2 (I4/mmm): standard entropy 22.62 cal/(mol K) (298 K).", "Measured on BaO2 (I4/mmm): standard entropy 22.25 cal/(mol K) (298 K).", "Measured on BaO2 (I4/mmm): standard entropy 93.1 J/(mol K) (298 K)."], "ground_state": {"method": "r²SCAN", "program": "dft", "energy_above_hull_meV_per_atom": 32, "magnetic_order": "none"}, "notes_on_the_results": {"notes": ["The optical frequencies at Γ are without the shift of the longitudinal modes, which takes none above the highest.", "The zone's boundary is listed only where a wave doubles the cell. The softest mode there has 89% of its kinetic energy on Ba and 11% on O. Ba moves furthest.", "The remaining notes are on the crystal's structure and ground state.", "The crystal lies 32 meV per atom above another structure of this formula, a measured one (COD 9013413) in space group I4/mmm."]}, "run_times": {"this_property": ["r²SCAN single point, 53 runs: from 9 s (6 atoms, 128 k-points) to 35 s (24 atoms, 32 k-points) on 4 vCPUs (AMD EPYC), summing to 17 min.", "r²SCAN single point, 47 runs (24 atoms, 32 k-points): 8 to 18 s each on 16 vCPUs, summing to 8.3 min.", "r²SCAN DFPT permittivity and Born charges with their ground state (6 atoms, 96 k-points, further k-points of its own for the field's response): 8 s on 16 vCPUs (AMD EPYC).", "phonopy, phonon spectrum and thermal properties from given force constants (6 atoms): 2 s on 4 vCPUs (Intel Xeon).", "phonopy, phonon density of states from given force constants (6 atoms): 2 s on 4 vCPUs (Intel Xeon).", "phonopy, phonon dispersion from given force constants (6 atoms): 1 s on 4 vCPUs (Intel Xeon).", "Together these used 3.3 vCPU-hours."]}}